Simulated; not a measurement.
{"formula": "GaAm3O6", "space_group": "Cmc2_1", "property": "magnetic ground state among collinear orders", "method": {"name": "r²SCAN", "program": "dft", "known_error": "On compounds of Ce, Yb and the actinides in our tests, it told rightly whether a magnet has a net moment or is an antiferromagnet in 29 of 41, and gave moments to 30 of 43 that have no magnetic order."}, "notes": ["The moments are spins alone, and a site's is that within a sphere whose radius is about 0.4 of its atom's shortest bond.", "A label such as Am1 counts that element's sites, in the structure's order.", "The values with spin–orbit coupling rest on a further run, with no atom moved and the spins started along c. All the others leave it out.", "Nearly all the compounds of Am from which the hull is built are copies of like elements' compounds, so a missing competing phase is likelier than usual.", "A partly filled 5f shell has several states in r²SCAN, and a calculation can end in one that is up to 0.1 eV per atom above the lowest, with another gap and another ranking of the magnetic orders. In our tests against measurement, r²SCAN bound trivalent americium too weakly, by about 0.8 eV for each Am atom, and tetravalent by 0.4. So it can make americium divalent where it really isn't.", "The moments on americium are the spins alone, without the orbital moment. In trivalent americium, the usual kind, the orbital moment cancels the spin, so americium may really have no moment.", "r²SCAN puts the filled 5f levels of americium too high and the empty ones too low, so the real gap may be much wider than r²SCAN's, as it was by 1.5 to 2 eV in our tests of three dioxides.", "The ground state's two gaps alone don't show whether spin–orbit coupling has inverted the bands.", "With spin–orbit coupling a gap in r²SCAN is usually too narrow, unless the bands are inverted, so it needn't be nearer the real one than the gap without."], "caution": "Some of these results are doubtful; see the notes after them.", "values": {"magnetic_order": "ferromagnetic", "kind_of_order_is_decided_in_this_method": true, "net_moment_μB_per_formula_unit": 18.0, "magnetisation_T": 1.44, "site_moments_μB": {"Am1": 5.41, "Am2": 5.35, "O2": -0.03, "O3": -0.03, "O4": -0.07}, "with_spin_orbit": {"sizes_of_spin_moments_μB": {"Am": 5.2}, "net_spin_moment_μB_per_formula_unit": 17.54}, "without_it_on_the_same_k_points": {"sizes_of_spin_moments_μB": {"Am": 5.37}, "net_spin_moment_μB_per_formula_unit": 18.0}, "list_of_orders": [{"order": "parallel spins", "energy_meV_per_magnetic_atom": 0}, {"order": "spins opposed in none of the Am2–Am2 pairs at 3.52 Å, half at 3.69 Å, none of the Am1–Am2 pairs at 3.72 Å, none at 3.75 Å, half of the Am2–Am2 pairs at 4.45 Å and half at 5.10 Å", "energy_meV_per_magnetic_atom": 8.6}, {"order": "spins opposed in none of the Am2–Am2 pairs at 3.52 Å, all at 3.69 Å, all of the Am1–Am2 pairs at 3.72 Å, none at 3.75 Å, none of the Am2–Am2 pairs at 4.45 Å and all at 5.10 Å", "energy_meV_per_magnetic_atom": 8.7}]}, "structure": {"cell": {"a": 9.13, "b": 11.497, "c": 5.555}, "sites": [["Ga", "4a", 0, 0.1911, 0], ["Am", "4a", 0, 0.3938, 0.4239], ["Am", "8b", 0.1927, 0.1058, 0.4622], ["O", "4a", 0, 0.0417, 0.1289], ["O", "4a", 0, 0.2141, 0.6733], ["O", "8b", 0.1525, 0.262, 0.1724], ["O", "8b", 0.1591, 0.4848, 0.6948]], "relaxed_in": "r²SCAN", "starting_structure": "a guess, made by putting other elements into another crystal's structure, with its cell estimated from like compounds, by learned potentials and a fit to DFT's volumes"}, "ground_state": {"method": "r²SCAN", "program": "dft", "energy_above_hull_meV_per_atom": 0}, "notes_on_the_results": {"notes": ["By their coarse meshes of k-points, the list's energies can be several meV off.", "The pairs that O bridges at over 140° are Am–O–Am at 5.10 Å (151°).", "This is the lowest state found from 11 collinear starts. The list's distances and energies, per Am, are from rougher runs with fewer k-points, on the structure relaxed from parallel spins. With the full k-points, and relaxed only where that promised a gain, the best other state lies 8.6 meV per Am higher. The list leaves out further states, from +8.8 up."]}}